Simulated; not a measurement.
{"formula": "PbTe", "space_group": "Fm-3m", "property": "point defect", "of": {"defect": "Te on Pb's site"}, "method": {"name": "DD-RSH-CAM supercell at one k-point, with the atoms held where r²SCAN+rVV10 left them after a search in PBEsol, and corrected for its size", "program": "VASP 6.6.1, with our DFT code for the band gap and the permittivities, our DFT code for the step to the valence-band top, and pydefect 0.10.1 for the correction", "known_error": "This sort of defect wasn't checked systematically, but donors' levels deeper than 0.1 eV were 0.4 eV from measured ones on average, and anion vacancies' 0.2 eV. Any check of this hybrid's levels against measurement, here or in the notes, used r²SCAN's step from the supercell's highest filled level to the valence-band top. None was repeated with the hybrid's own step, which is used here. That step is calculated in our DFT code, and is taken to be the same in VASP."}, "notes": ["Charges from +2 to −2 were calculated, in a supercell of 54 atoms whose images lie 13.8 Å apart. There, at one mean-value k-point, away from Γ, VASP relaxed 16 defect structures with PBEsol, and then, with r²SCAN+rVV10, the best at each charge that the defect held. A relaxation stops, often at its first step in the second functional, once it is predicted to gain under 4 meV more in the first or 8 meV in the second, and that gain is counted. One that runs out of steps may have up to 50 meV left. The size correction (after Kumagai and Oba) uses a static permittivity of over 200.", "The remaining notes are on the crystal's structure and ground state.", "The ground state's two gaps alone don't show whether spin–orbit coupling has inverted the bands.", "Without spin–orbit coupling, the gap in r²SCAN+rVV10 of a compound of Pb, Bi or Po can be far wider than the real one, as it is in PbTe and Bi₂Te₃.", "With spin–orbit coupling a gap in r²SCAN+rVV10 is usually too narrow, unless the bands are inverted, so it needn't be nearer the real one than the gap without."], "caution": "Some of these results are doubtful; see the notes after them.", "structure": {"cell": {"a": 6.49}, "sites": [["Pb", "4a", 0, 0, 0], ["Te", "4b", 0.5, 0.5, 0.5]], "relaxed_in": "r²SCAN+rVV10", "starting_structure": "a calculated one from the Materials Project"}, "values": {"host_band_gap_eV": 0.93, "stable_charges": [2, 1, -2], "further_charges_may_be_stable": true, "transition_levels": [{"charges": "+2/+1", "above_valence_band_eV": 0.37, "below_conduction_band_eV": 0.56}, {"charges": "+1/-2", "above_valence_band_eV": 0.44, "below_conduction_band_eV": 0.49}]}, "ground_state": {"method": "r²SCAN+rVV10", "program": "our DFT code", "energy_above_hull_meV_per_atom": 0, "magnetic_order": "none"}, "notes_on_the_results": {"notes": ["VASP then ran DD-RSH-CAM on five of the defect's structures and on the perfect cell, with the atoms held. Those are the states that were stable in r²SCAN or might become so, and the hybrid hasn't tested any other charge. The valence-band top is the perfect cell's highest level, moved by DD-RSH-CAM's own step from its k-point to the true top, and the gap of 0.9 eV is DD-RSH-CAM's by our DFT code. These values leave out spin–orbit coupling, which narrows the ground state's gap by 0.93 eV. The step from the perfect cell's highest filled level to the valence-band top is 0.34 eV, by two DD-RSH-CAM runs in our DFT code on r²SCAN+rVV10's structures: the perfect supercell at its one k-point, and the crystal's own cell on a k-mesh. Having only one k-point shifts that level, usually downwards through the exact exchange, and counting the step from it cancels that error. DD-RSH-CAM's share of exact exchange falls from 100% at short range to 4% at long range, which is the inverse of the crystal's electronic permittivity, and is half way between at 0.4 Å.", "As the Fermi level rises through the gap, the defect's charge goes from +2 to +1, then −2. (+2/+1) lies 0.37 eV above the valence-band top and 0.56 eV below the conduction-band bottom. (+1/−2) lies 0.44 eV above the valence-band top and 0.49 eV below the conduction-band bottom. It takes more than one electron at once, but there the charge 0 lies 0.02 eV higher and −1 lies 0.06 eV higher, so near that a negative U isn't shown.", "Counting from the valence-band top, the study from r²SCAN+rVV10's energies, in HSE06's gap of 1.1 eV, has (+2/+1) at 0.49 eV; (+1/−2) at 0.57 eV. That puts (+2/+1) 0.66 eV and (+1/−2) 0.57 eV below HSE06's conduction-band bottom.", "At a charge of +2, it has 6 Te at 2.90 to 3.37 Å, where Pb had 6 Te at 3.25 Å, and lies 0.3 Å off the site. At a charge of +1, with one unpaired electron and 60% of the atoms' spin on two Te, it has 6 Te at 2.89 to 3.42 Å, where Pb had 6 Te at 3.25 Å. At a charge of −2, it has 1 Te at 2.70 Å and 2 Pb at 3.12 Å, where Pb had 6 Te at 3.25 Å (of which 5 Te are now 3.52 to 4.62 Å away), and lies 1.7 Å off the site, and one Te atom has moved 0.9 Å away from the defect's site.", "Places off the site weren't searched at a charge of +2, and so small an ion may lie lower at one. Only the nearest neighbours are listed, so longer bonds may be left out.", "The remaining notes are on the crystal's structure and ground state.", "The crystal's relaxation began in space group Pnma with 8 atoms in the primitive cell, and ended within 0.03 Å of the higher symmetry of space group Fm-3m."]}, "run_times": {"this_property": ["Our DFT code, r²SCAN DFPT permittivity and Born charges with their ground state (2 atoms, 7×7×7 k-mesh, 11×11×11 k-mesh for the density and further k-points of its own for the field's response): 52 s on 4 vCPUs (AMD EPYC).", "Our DFT code, RPA@r²SCAN dielectric matrix at one q-point with its ground state (2 atoms, 2×2×2 k-mesh, 613 empty bands, 150 eV screening cutoff): 4 s on 4 vCPUs (AMD EPYC).", "Our DFT code, DD-RSH-CAM single point (2 atoms, 6×6×6 k-mesh): 11 s on 16 vCPUs (AMD EPYC).", "Our DFT code, DD-RSH-CAM's screened stand-in single point with band energies (2 atoms, 6×6×6 k-mesh, bands at 1 k-point): 17 s on 16 vCPUs (AMD EPYC).", "Our DFT code, r²SCAN single point, 2 runs (2 atoms): 5 s (5×5×5 k-mesh) and 5 s (8×8×8 k-mesh) on 4 vCPUs (AMD EPYC).", "Our DFT code, r²SCAN single point with band energies, 3 runs (2 atoms): from 5 s (7×7×7 k-mesh, bands at 4 k-points) to 6 s (5×5×5 k-mesh, bands at 13 k-points) on 4 vCPUs (AMD EPYC), summing to 17 s.", "Our DFT code, HSE06 single point with band energies (2 atoms, 6×6×6 k-mesh, bands at 1 k-point): 8 s on 16 vCPUs (AMD EPYC).", "Our DFT code, r²SCAN DFPT Γ-point phonons, permittivity and Born charges with their ground state (2 atoms, 7×7×7 k-mesh, 11×11×11 k-mesh for the density and further k-points of its own for the field's response): 56 s on 4 vCPUs (AMD EPYC).", "Our DFT code, r²SCAN DFPT Γ-point phonons with their ground state (2 atoms, 11×11×11 k-mesh): 16 s on 4 vCPUs (AMD EPYC).", "pydefect, finite-size charge corrections, 20 runs: 1 to 2 s each on 4 vCPUs (AMD EPYC), summing to 28 s.", "Our DFT code, DD-RSH-CAM single point of the perfect supercell for the step to the valence-band top (54 atoms, 1 k-point): 54 s on 16 vCPUs (Intel Xeon).", "Our DFT code, DD-RSH-CAM single point with band edges for the step to the valence-band top (2 atoms, 392 k-points): 16 s on 16 vCPUs (Intel Xeon).", "Its runs, timed or not, include those on the perfect crystal, and the semilocal search for the defect's structures."]}}